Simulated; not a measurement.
{"formula": "Sr4V4O11", "space_group": "Pm", "property": "electronic permittivity and Born charges", "method": {"name": "HSE06 perturbation theory, with the ions held, on the structure from r²SCAN+U (U = 1 eV on V), in its magnetic order", "program": "dft", "known_error": "In our tests of HSE06 on 15 magnetic insulators, beside four in which it gave no value or didn't finish, the electronic permittivity was typically 6% from the measured one, and no crystal's mean error was much over 10%, except in two compounds of Eu, whose values were 20 and 51% too high."}, "notes": ["The indices and the reflectance, at normal incidence, hold well below the gap and above the vibrations, and the polarisability is by Clausius and Mossotti's relation. A single permittivity is a mean over directions, and the single index and the reflectance follow from the mean electronic permittivity. The principal indices are listed lowest first, and the birefringence is their spread.", "Tensors have x along a and y in the plane of a and b, and a Born tensor is that of the atom at its site's listed position, with a row for each direction of the field. An element's sites are numbered in the structure's order.", "The structure's stability wasn't tested in HSE06.", "The remaining notes are on the crystal's structure and ground state.", "In our tests on oxides, the gap in r²SCAN with a U missed measured ones by 0.5 eV on average, and was about as often too wide as too narrow.", "r²SCAN+U can choose the wrong magnetic order, or give one to a crystal that really has none."], "caution": "Some of these results are doubtful; see the notes after them.", "values": {"electronic_permittivity": 5.72, "refractive_index": 2.39, "principal_refractive_indices": [2.28, 2.44, 2.448], "birefringence": 0.168, "reflectance_below_the_gap": 0.168, "electronic_polarisability_Å3_per_formula_unit": 34.5, "electronic_permittivity_tensor": [[5.48, 0, 0.37], [0, 5.99, 0], [0.37, 0, 5.67]], "born_charges_e": [{"site": "Sr1", "mean": 2.59, "tensor": [[2.53, 0.18, 0], [0.03, 2.49, 0.1], [-0.03, -0.01, 2.75]]}, {"site": "Sr2", "mean": 2.51, "tensor": [[2.58, 0.09, -0.21], [0, 2.6, -0.01], [-0.14, -0.01, 2.35]]}, {"site": "V1", "mean": 3.97, "tensor": [[4.68, 0, -0.18], [0, 2.65, 0], [-0.11, 0, 4.57]]}, {"site": "V2", "mean": 6.8, "tensor": [[6.09, 0, 0.36], [0, 8.03, 0], [0.27, 0, 6.26]]}, {"site": "V3", "mean": 5.01, "tensor": [[3.78, 0, 1.58], [0, 6.37, 0], [0.97, 0, 4.89]]}, {"site": "V4", "mean": 4.12, "tensor": [[3.97, 0, 1.32], [0, 5.63, 0], [2.93, 0, 2.75]]}, {"site": "O1", "mean": -2.74, "tensor": [[-3.19, 0, 1.16], [0, -1.98, 0], [1.09, 0, -3.06]]}, {"site": "O2", "mean": -2.81, "tensor": [[-3.35, 0, -1.36], [0, -1.77, 0], [-1.45, 0, -3.32]]}, {"site": "O3", "mean": -2.89, "tensor": [[-3.36, 0, 1.5], [0, -1.89, 0], [1.6, 0, -3.43]]}, {"site": "O4", "mean": -2.77, "tensor": [[-3.23, 0, -1.47], [0, -1.71, 0], [-1.41, 0, -3.37]]}, {"site": "O5", "mean": -2.21, "tensor": [[-2.4, 0, 0.67], [0, -1.75, 0], [0.6, 0, -2.47]]}, {"site": "O6", "mean": -2.67, "tensor": [[-2.56, 0, -1.33], [0, -2.06, 0], [-1.96, 0, -3.39]]}, {"site": "O7", "mean": -2.7, "tensor": [[-3.59, 0, -1.44], [0, -1.83, 0], [-2.01, 0, -2.67]]}, {"site": "O8", "mean": -2.57, "tensor": [[-1.67, 0.74, -0.07], [0.63, -4.31, -0.36], [0.09, -0.27, -1.73]]}, {"site": "O9", "mean": -3.07, "tensor": [[-1.86, -0.3, -0.12], [0.22, -5.62, 0], [-0.19, 0.12, -1.73]]}]}, "structure": {"cell": {"a": 5.548, "b": 7.708, "c": 5.529, "beta": 90.72}, "sites": [["Sr", "2c", 0, 0.2295, 0], ["Sr", "2c", 0.4829, 0.2366, 0.5016], ["V", "1a", 0.506, 0, 0.9948], ["V", "1a", 0.9897, 0, 0.5014], ["V", "1b", 0.4586, 0.5, 0.0162], ["V", "1b", 0.9864, 0.5, 0.4824], ["O", "1a", 0.2489, 0, 0.2494], ["O", "1a", 0.2424, 0, 0.7568], ["O", "1a", 0.7413, 0, 0.7447], ["O", "1a", 0.7486, 0, 0.2451], ["O", "1b", 0.1974, 0.5, 0.2078], ["O", "1b", 0.2658, 0.5, 0.7266], ["O", "1b", 0.6924, 0.5, 0.3206], ["O", "2c", 0.5325, 0.2718, 0.98], ["O", "2c", 0.9871, 0.2478, 0.5087]], "relaxed_in": "r²SCAN+U (U = 1 eV on V)", "starting_structure": "a calculated one from the Open Quantum Materials Database"}, "ground_state": {"method": "r²SCAN+U", "program": "dft", "energy_above_hull_meV_per_atom": 31, "magnetic_order": "ferromagnetic", "kind_of_order_is_decided_in_this_method": false}, "notes_on_the_results": {"notes": ["Where the gap without exact exchange is narrow or closed, as it is here, HSE06's electronic permittivity can be far off.", "The remaining notes are on the crystal's structure and ground state.", "The magnetic order is undecided, since the runs disagree on how the lowest states rank."]}, "run_times": {"this_property": ["HSE06 single point (19 atoms, 36 k-points, spin-polarised): 3.5 min on 16 vCPUs (AMD EPYC).", "HSE06 DFPT permittivity and Born charges with their ground state (19 atoms, 36 k-points, further k-points of its own for the field's response, spin-polarised): 20 min on 32 vCPUs (Intel Xeon).", "Together these used 11 vCPU-hours."]}}